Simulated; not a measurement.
{"step": "Cu(hfac)(vtms)* → Cu(CF3C(O)CC(CF3)O)(vtms)* + H*", "abbreviations": {"vtms": "vinyltrimethylsilane, SiC5H12", "hfac": "hexafluoroacetylacetonate, C5HO2F6"}, "face": "η₂-CuAl(001)", "about": "Part of a network of reactions for the thermal atomic layer deposition of CuAl on itself. The slab was cut from the crystal at rev-vdW-DF2's lattice (a = 12.064, b = 4.085, c = 6.914 Å), and is 11.3 Å thick, with its lowest 70% of atoms held and Al and Cu outermost. That cell is monoclinic, with β = 124.9°. In rev-vdW-DF2 it had the lowest surface energy of 43 endings of 6 low-index faces that aren't polar, each in its smallest cell, at chemical potentials midway between those of the film's equilibria with its two neighbouring solids. In rev-vdW-DF2's tests of this slab with Cl, CO and an adatom, a finer k-mesh than the energies' moved an energy of adsorption by up to 0.02 eV (1.6%), a wider cell (where the site was the same) by 0.01 eV (1.1%), and more held layers by 0.05 eV (3.6%), where the percentages are of those energies' mean size. The film is taken to be this form of the crystal, though it may grow in another, or be amorphous.", "method": "Plane-wave PAW DFT in our DFT code. rev-vdW-DF2 made the structures and vibrations, from starts that learned potentials proposed, and r²SCAN+rVV10, optB88-vdW and RPBE are single points on those structures. optB88-vdW is close kin to rev-vdW-DF2, so their agreement shows little, and RPBE has no dispersion, so it binds large fragments too weakly. A star marks what is adsorbed. Each fragment is alone in its cell on a clean face, where a film that grows is crowded and rough. Energies are electronic, with no zero-point energy unless they say so. The slab is Al72Cu66, with its lowest 96 atoms held, in a cell of 1.48 nm² by 30 Å, with a dipole correction. Its k-mesh is 2×2 shifted for structures and 3×3 shifted for energies, which are extrapolated from a Gaussian smearing of 0.2 eV. Each energy had a search for lower electronic states. rev-vdW-DF2's also tested for a magnet, and the other methods have spin only where it found one. Wavenumbers are with the slab held still, so by the reduced mass the stretch of a bond to one of its atoms is too low, by up to about half where that atom is much the lighter. Reactants and products are each at their lowest found, and apart, from runs that aren't among those timed here. For a metal complex that any cycle doses, a whole silane, H2, O2, O3 and N2O, that is only among the forms in which it lands from the gas. Free molecules and solids were relaxed in rev-vdW-DF2 too, in cells and meshes of their own, and each method has one cutoff for them and the slab. Atoms count as bonded within 1.22 times the sum of their covalent radii plus 0.1 Å, and hollows of different stacking aren't told apart.", "search": "The learned potential PET-MAD began 36 scans and 80 guesses with the bonds half made, and refined the lowest, which it also tried at 24 other places. Another learned potential climbed from 32 copies of the lowest tops. DFT tried 4 of the lowest paths, and a lower one may exist. Moves between sites and conformers are taken to be faster than the step. One calculator jumped between all these structures, which is the likely cause of any warning on its trajectory's energy.", "known_errors": ["Against 15 barriers of small molecules on Ru, Rh, Ir and NiAl, derived from measurements (three are those of functionals that match molecular beams, one of them RPBE), the mean absolute error was 0.41 eV (46% of the mean size) in rev-vdW-DF2, 0.50 (55%) in r²SCAN+rVV10, 0.35 (39%) in optB88-vdW and 0.16 (18%) in RPBE. On average rev-vdW-DF2 put the 7 from the gas 0.56 eV (77%) too low, the 5 splittings on the surface 0.29 eV (31%) too low and the 3 recombinations 0.28 eV (22%) too high. In rev-vdW-DF2, 29 differences between them of over 0.2 eV (0.87 on average) were 58% off, and 86% had the right sign. So rev-vdW-DF2 missed our pass mark (0.2 eV and 25%, with differences under 50% off and 85% right in sign). RPBE met it. Trends between faces are barely tested. No measured case had a halogen, a precursor or a large ligand, or was on Mo or a silicide.", "In all 26 whole reactions that were checked against tabulated enthalpies (of metal halides, carbonyls and RuO₄), all four methods put the way from the gaseous precursor to the film too far uphill, by a mean 1.6 to 1.9 eV a molecule (47% to 57% of the mean size). Their spread doesn't show this error, and how it's shared among the steps is unknown.", "A random 162 steps were searched again on PET-MAD alone, about three times as hard and from another seed. In rev-vdW-DF2 its top was over 0.1 eV lower (about 14% of a typical barrier) in 24, and that much higher in 11. Only 10 of the lower ones were converged saddles that lead to the products, and those were at most 0.5 eV lower.", "As a test of the program alone, VASP made r²SCAN+rVV10 single points on the same structures for 1099 steps of smaller fragments without spin. Its barriers differed from our DFT code's by a mean 0.004 eV (0.6% of their mean size), and by at most 0.03."], "outcome": "The top is a saddle that was converged on DFT's forces, with a negative curvature along its mode. DFT relaxations from its two sides gave the structures before and after it. Those could stop at 0.05 eV/Å, so either may be a shelf and no true minimum.", "top_above_the_reactants_eV": {"rev-vdW-DF2": 1.91, "r²SCAN+rVV10": 2.04, "optB88-vdW": 2.0, "RPBE": 1.61, "range": "0.43 eV, 23% of their mean size (0.13 eV without RPBE)"}, "top_above_the_free_molecule_eV": {"rev-vdW-DF2": -1.77, "r²SCAN+rVV10": -1.94, "optB88-vdW": -2.07, "RPBE": 0.35, "range": "2.42 eV, 158% of their mean size (0.30 eV without RPBE)", "signs": "differ, but only by RPBE's"}, "reaction_energy_eV": {"rev-vdW-DF2": 1.06, "r²SCAN+rVV10": 1.18, "optB88-vdW": 1.07, "RPBE": 0.79, "range": "0.39 eV, 38% of their mean size (0.12 eV without RPBE)", "signs": "agree"}, "rates": {"about": "By transition-state theory, at kT/h over the highest in free energy of the top and the two sides, with no tunnelling, diffusion or count of equivalent paths. Where two fragments meet, a constant is per site, and is to be multiplied by both coverages. The adsorbate's atoms vibrate harmonically on a rigid slab, with imaginary modes and those under 50 cm⁻¹ raised to that, which understates the entropy of what is loosely bound.", "°C": [200, 300, 400], "forward": {"rev-vdW-DF2_zero_point_change_to_the_top_eV": -0.18, "rev-vdW-DF2_prefactor_over_the_top_at_300_°C_per_s": "1.4e+13", "log10_rate_constant_per_s": {"rev-vdW-DF2": [-5.4, -2.1, 0.3], "r²SCAN+rVV10": [-6.8, -3.3, -0.7], "optB88-vdW": [-6.3, -2.9, -0.4], "RPBE": [-2.2, 0.5, 2.5], "range": [4.6, 3.8, 3.2], "range_without_RPBE": [1.4, 1.2, 1.0]}}, "backward": {"rev-vdW-DF2_zero_point_change_to_the_top_eV": -0.01, "rev-vdW-DF2_prefactor_over_the_top_at_300_°C_per_s": "1.2e+13", "log10_rate_constant_per_s": {"rev-vdW-DF2": [4.1, 5.7, 6.8], "r²SCAN+rVV10": [4.0, 5.6, 6.7], "optB88-vdW": [3.2, 5.0, 6.2], "RPBE": [4.3, 5.9, 7.0], "range": [1.1, 0.9, 0.8], "range_without_RPBE": [0.9, 0.7, 0.6]}}, "from_the_gas": {"about": "Of an ideal gas that is trapped at every collision, and then either leaves or takes this step, on 15 sites a nm².", "collisions_per_site_and_s_at_10_Pa": [4200.0, 3800.0, 3500.0], "log10_chance_per_collision": {"rev-vdW-DF2": [0.0, 0.0, 0.0], "r²SCAN+rVV10": [0.0, 0.0, 0.0], "optB88-vdW": [0.0, 0.0, 0.0], "RPBE": [-8.2, -7.7, -7.3], "range": [8.2, 7.7, 7.3], "range_without_RPBE": [0.0, 0.0, 0.0]}}}, "in_rev-vdW-DF2": {"apart": {"Cu(hfac)(vtms)*": "Cu to 3 Al and 2 Cu; O to 1 Al (×2); C to 1 Al", "Cu(CF3C(O)CC(CF3)O)(vtms)*": "Cu to 3 Al and 2 Cu; C to 1 Al (×3); O to 1 Al", "H*": "H to 1 Al"}, "along_the_path": {"before": {"eV_against_the_top_on_the_structures_mesh": -0.34, "parting_C22–H23_Å": 1.11, "bonded": "Cu to 3 Al and 2 Cu; O to 1 Al (×2)"}, "top": {"eV_against_the_top_on_the_structures_mesh": 0.0, "parting_C22–H23_Å": 1.48, "bonded": "Cu to 3 Al and 2 Cu; O to 1 Al (×2); H to 1 Al"}, "after": {"eV_against_the_top_on_the_structures_mesh": -0.53, "parting_C22–H23_Å": 2.74, "bonded": "Cu to 3 Al and 2 Cu; O to 1 Al (×2); H to 1 Al"}}, "at_the_top": {"bonds_to_the_slab_Å": {"Cu1–Cu(s)": [2.47, 2.72], "Cu1–Al(s)": [2.52, 2.6, 2.94], "O20–Al(s)": [1.81], "H23–Al(s)": [1.91], "O25–Al(s)": [1.86]}, "own_bonds_Å": {"Cu1–C2": 2.18, "Cu1–C5": 2.18, "C2–C5": 1.38, "C5–Si7": 1.89, "Si7–C8": 1.89, "Si7–C12": 1.88, "Si7–C16": 1.87, "O20–C21": 1.33, "C21–C22": 1.38, "C22–C24": 1.34, "Cu1–O25": 2.2, "C24–O25": 1.36, "C24–C26": 1.52, "C26–F27": 1.36, "C26–F28": 1.36, "C26–F29": 1.35, "C21–C30": 1.5, "C30–F31": 1.35, "C30–F32": 1.37, "C30–F33": 1.36}, "bader_charge_e": -1.99, "bader_charges_e": {"Cu1": 0.09, "C2": -0.13, "C5": -0.71, "Si7": 2.79, "C8": -0.69, "C12": -0.71, "C16": -0.72, "O20": -1.31, "C21": 0.69, "C22": -0.12, "C24": 0.59, "O25": -1.3, "C26": 1.74, "F27": -0.62, "F28": -0.65, "F29": -0.63, "C30": 1.72, "F31": -0.64, "F32": -0.62, "F33": -0.62}, "work_function_eV": {"clean": 4.1, "with_it": 4.41}, "d_band_centre_of_the_bonded_atoms_when_clean_eV": -3.66, "largest_move_of_a_slab_atom_Å": 0.29, "wavenumbers_cm-1": "931i 20 23 27 40 47 53 63 67 73 79 89 90 107 112 128 134 150 153 155 157 169 174 190 209 214 216 232 235 271 280 312 331 353 363 381 439 444 492 497 507 536 568 591 605 640 644 659 665 667 674 690 693 734 740 750 792 831 833 837 846 915 948 1008 1011 1028 1048 1081 1103 1114 1148 1222 1233 1234 1238 1240 1249 1339 1381 1394 1397 1404 1408 1413 1420 1485 1731 2933 2938 2939 2952 2962 2998 3009 3013 3019 3029 3050 3077", "structure_Å": "Cu1 0.00 0.00 1.46; C2 0.27 -1.56 2.96; H3 1.12 -1.19 3.54; H4 0.44 -2.52 2.44; C5 -0.99 -1.04 3.09; H6 -1.79 -1.58 2.55; Si7 -1.67 0.02 4.51; C8 -2.79 -1.17 5.44; H9 -2.23 -2.04 5.82; H10 -3.59 -1.56 4.79; H11 -3.26 -0.67 6.29; C12 -2.73 1.42 3.85; H13 -3.16 2.01 4.67; H14 -3.57 1.00 3.26; H15 -2.18 2.11 3.19; C16 -0.27 0.57 5.63; H17 0.48 1.19 5.11; H18 0.24 -0.31 6.05; H19 -0.67 1.16 6.47; O20 0.46 4.93 1.91; C21 0.31 4.03 2.87; C22 0.68 2.72 2.67; H23 -0.21 1.89 1.83; C24 1.80 1.99 2.68; O25 1.97 0.82 2.02; C26 3.00 2.37 3.55; F27 3.08 1.52 4.60; F28 4.18 2.26 2.87; F29 2.93 3.62 4.03; C30 -0.52 4.53 4.02; F31 -0.60 3.62 5.02; F32 -1.81 4.81 3.63; F33 -0.02 5.68 4.53; Cu(s) 0.32 0.17 -1.23; Al(s) 0.22 -2.05 -0.14; Al(s) -1.04 1.86 0.10; Cu(s) -1.83 -0.57 -0.09; Al(s) 2.52 0.90 0.25; Al(s) 1.16 4.77 0.25"}}, "notes": ["Whatever has over nine atoms other than H is in a wider cell than the rest. Each energy is taken against its own cell's clean slab."], "doubts": ["Some of these results are doubtful; see the notes after them."], "notes_on_the_results": {"doubts": ["On PET-MAD the molecule broke as it landed in 35 of 112 tries, so it probably also has a faster way to split than this one."]}, "run_times": ["a search for a fragment's poses with the learned potential PET-MAD (171 atoms): 3,169 s on 16 vCPUs (AMD EPYC).", "a search for a step's saddles with the learned potential PET-MAD (171 atoms): 6,988 s on 16 vCPUs (Intel Xeon).", "rev-vdW-DF2 search for a saddle and its ends in our DFT code, with the learned potential PET-MAD choosing the steps, 2 runs (171 atoms): 2,258 to 5,339 s each on 16 vCPUs (Intel Xeon).", "rev-vdW-DF2 relaxation of a slab in our DFT code (138 atoms): 83 s on 16 vCPUs (AMD EPYC).", "rev-vdW-DF2 single point on a slab in our DFT code, with a search for lower electronic states, 3 runs (138 to 171 atoms): 58 to 1,289 s each on 16 vCPUs (AMD EPYC, Intel Xeon).", "r²SCAN+rVV10 single point on a slab in our DFT code, with a search for lower electronic states, 2 runs (138 to 171 atoms): 311 to 659 s each on 16 vCPUs (AMD EPYC, Intel Xeon).", "optB88-vdW single point on a slab in our DFT code, with a search for lower electronic states, 2 runs (138 to 171 atoms): 151 to 238 s each on 16 vCPUs (Intel Xeon).", "RPBE single point on a slab in our DFT code, with a search for lower electronic states, 2 runs (138 to 171 atoms): 106 to 166 s each on 16 vCPUs (AMD EPYC, Intel Xeon).", "searches for saddles and their ends with a learned potential, and not DFT (171 atoms): 28 s on one shared H100.", "rev-vdW-DF2 force constants of an adsorbate by finite differences in our DFT code, 6 runs (171 atoms): 1,175 to 2,717 s each on 16 vCPUs (AMD EPYC, Intel Xeon)."]}